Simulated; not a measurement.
{"formula": "AgGaS2", "space_group": "Pna2_1", "property": "point defect", "of": {"defect": "Co on Ga's site"}, "method": {"name": "r²SCAN supercell at one k-point, searched from several starting structures in PBEsol, corrected for its size, and set against HSE06's band edges", "program": "VASP 6.6.1, with our DFT code for the band edges and the permittivity, and pydefect 0.10.1 for the correction", "known_error": "Twenty-nine levels of Ti to Cu, nearly all in tetrahedral semiconductors, were 0.2 eV from measured ones on average, but both in gaps of over 3.5 eV were 0.8 too high; formation energies were 0.5 eV off for Schottky and Frenkel pairs, nearly all in halides, and a like calculation of neutral oxygen vacancies was 0.8 eV off."}, "notes": ["Charges from +2 to −2 were calculated, in a supercell of 64 atoms whose images lie 12.3 Å apart. There, at one mean-value k-point, away from Γ, VASP relaxed 23 defect structures with PBEsol, and then, with r²SCAN, the best at each charge that the defect held. A relaxation stops, often at its first step in the second functional, once it is predicted to gain under 4 meV more in the first or 8 meV in the second, and that gain is counted. One that runs out of steps may have up to 50 meV left. The size correction (after Kumagai and Oba) uses a static permittivity of 8.7 to 9.1 by axis.", "Where Co has a partly filled d or f shell, its levels are less sure, since r²SCAN misplaces such a shell.", "The remaining notes are on the crystal's structure and ground state.", "r²SCAN puts Cu's and Ag's filled d levels too high, so such a compound's gap is typically 0.6 to 1.1 eV too narrow, and can close."], "caution": "Some of these results are doubtful; see the notes after them.", "values": {"host_band_gap_eV": 2.38, "stable_charges": [1, 0, -1], "transition_levels": [{"charges": "+1/0", "above_valence_band_eV": 0.24, "below_conduction_band_eV": 2.15}, {"charges": "0/-1", "above_valence_band_eV": 0.96, "below_conduction_band_eV": 1.42}], "formation_energy_with_fermi_level_at_valence_band_top_eV": {"+2": 0.79, "+1": 0.47, "0": 0.71, "-1": 1.67, "-2": 4.75}, "formation_energy_with_fermi_level_in_mid_gap_eV": 0.48, "growth_for_these_energies": {"favours_the_defect": "most", "chemical_potentials_from_elements_at_0_K_eV": {"Co": -0.55, "Ga": -1.46}, "in_equilibrium_with": ["solid AgCoS₂ from OQMD"]}, "unpaired_electrons": {"+1": 5, "0": 4, "-1": 3}, "capture_of_a_carrier": {"charge_before": 0, "captures": "electron", "zero_phonon_line_eV": 1.42, "relaxation_energy_eV": 0.16, "mean_phonon_energy_meV": null, "huang_rhys_factor": null, "classical_barrier_to_nonradiative_capture_eV": null, "emission_peak_if_radiative_eV": 1.26, "emission_width_at_300_K_eV": 0.21}}, "structure": {"cell": {"a": 6.631, "b": 8.043, "c": 6.478}, "sites": [["Ag", "4a", 0.0856, 0.1263, 0], ["Ga", "4a", 0.0689, 0.6261, 0.008], ["S", "4a", 0.0589, 0.6083, 0.6545], ["S", "4a", 0.1001, 0.1404, 0.6097]], "relaxed_in": "r²SCAN", "starting_structure": "a guess, made by putting other elements into another crystal's structure, and relaxing or resizing it with learned potentials"}, "ground_state": {"method": "r²SCAN", "program": "our DFT code", "energy_above_hull_meV_per_atom": 0, "magnetic_order": "none"}, "notes_on_the_results": {"notes": ["Aligned by the mean electrostatic potential, HSE06's valence-band top lies 0.48 eV below r²SCAN's, and its conduction-band bottom 0.22 eV above r²SCAN's, whose gap is 1.68 eV with the supercell's settings. Unless it is said below, a deep level stays put while those edges move, so its depth changes by that edge's shift.", "At a charge of 0, with four unpaired electrons and 71% of the atoms' spin on one Co, it has 4 S at 2.24 Å, where Ga had 4 S at 2.29 Å. At a charge of −1, with three unpaired electrons and 87% of the atoms' spin on one Co, it has 4 S at 2.26 to 2.29 Å, where Ga had 4 S at 2.29 Å. At a charge of +1, with five unpaired electrons and 59% of the atoms' spin on one Co, it has 4 S at 2.21 to 2.24 Å, where Ga had 4 S at 2.29 Å.", "At a charge of 0 the defect can capture an electron from the conduction-band bottom, which frees 1.42 eV. The atoms then move, by 1.1 amu^½ Å in mass-weighted distance, and give 0.16 eV to phonons, so the emission peaks at 1.26 eV. Of that relaxation, 0.08 eV is the correction for the cell's size, mostly for the ions' polarisation beyond it. The motion and its forces are only those within the cell. They relax too little within the cell for the phonons' energy to be told from noise, but by a classical estimate the band is 0.21 eV wide at half its height at 300 K. As it came, that energy is 39 meV, for a Huang–Rhys factor of 4.0, which is only for information. The two states' parabolas cross 2.5 eV up, which is the classical barrier to capture without light. Any error in HSE06's gap passes into these energies. This isn't the light of a transition within Co's own d or f shells, which wasn't calculated. With so little relaxation the barrier can't be told from noise either. In our tests in GaN, this method's emission peaks were 0.15 to 0.9 eV too low.", "With the Fermi level less than 0.71 eV below the conduction-band bottom its energy is below zero, so it would form until it had pushed the Fermi level back.", "At a charge of +2, where it isn't stable, the last carriers may be the band's own, which only so small a cell holds near the defect. The level (+1/0) lies inside r²SCAN's own valence band, and would leave the gap if it moved with that edge to HSE06's. An electron that might trap itself beside it wasn't sought. Only the nearest neighbours are listed, so longer bonds may be left out.", "Another form of this crystal is 3 meV per atom lower, so this one may be unstable to a distortion that this supercell can't hold."]}, "run_times": {"this_property": ["Our DFT code, r²SCAN single point (16 atoms, 36 k-points): 17 s on 4 vCPUs (AMD EPYC).", "Our DFT code, HSE06 single point with band energies (16 atoms, 36 k-points, bands at 1 k-point): 1.8 min on 16 vCPUs (AMD EPYC).", "Our DFT code, r²SCAN single point with band energies (16 atoms, 64 k-points, bands at 4 k-points): 21 s on 4 vCPUs (AMD EPYC).", "Our DFT code, r²SCAN DFPT Γ-point phonons, permittivity and Born charges with their ground state (16 atoms, 48 k-points, further k-points of its own for the field's response): 1.9 min on 16 vCPUs (AMD EPYC).", "pydefect, finite-size charge corrections, 28 runs: 2 s each on 4 vCPUs (Intel Xeon), summing to 56 s.", "Its runs, timed or not, include those on the perfect crystal, and any on an element, but not those behind its hull of competing phases."]}}